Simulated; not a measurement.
{"property": "capture of carriers at a defect's level", "host": "monoclinic HfO₂", "formula": "HfO2", "space_group": "P2_1/c", "defect": "As on a site of O", "symbol": "As_O", "level": "(+4/+3)", "lies_on": "site 1 of O's 2 kinds (4 Hf at a mean 2.20 Å in the crystal)", "series": ["Capture at the levels of As_O in monoclinic HfO₂", "Capture at the (+4/+3) level of As_O in monoclinic HfO₂, alone and with a neighbouring defect", "Capture at the (+4/+3) level of defects on a site of O in monoclinic HfO₂", "Capture at the (+4/+3) level of As on an anion's site, in several hosts"], "method": "Every value is calculated by DFT, and not measured, in our plane-wave PAW DFT code. Each is under its method's name: the screened hybrid HSE06; DD-r²SCAN, which is r²SCAN with a share of 1/ε∞ = 0.22 of unscreened exact exchange; the middle-range hybrid HISS; or plain r²SCAN, whose gap is too narrow. The cell has 144 sites, on r²SCAN's lattice, with one mean-value k-point and smooth cutoffs centred on 510 eV (HSE06 and HISS) and 540 eV (DD-r²SCAN and r²SCAN). Each charge's start came from a search of many sites, shapes and spins in r²SCAN and HSE06. HSE06 relaxed those starts. To find two states that a downhill path joins, one charge's structure is then given the other charge and relaxed. Each method relaxed both states at those spins, and followed each along the line through the minima, with closed shells kept unpolarised. Lower electronic states were searched for at both minima's structures, and not at the other points. The points take a looser SCF tolerance than the default, which moved a test's energy by under 0.2 meV. Where the carrier leaves its orbital on the defect, the difference of the two curves is extended as a straight line. Levels have Kumagai and Oba's correction (Phys. Rev. B 89, 195205), and count from that method's own band edges. The ions beyond the cell are added, as a second vibration that a point charge displaces, to the relaxation energies, Huang–Rhys factors, light, barriers and cross-sections. Cross-sections follow Alkauskas, Yan and Van de Walle (Phys. Rev. B 90, 075202), on each method's anharmonic curves. All take HSE06's electron–phonon coupling with the bands within 26 meV of the edge, uncorrected for the cell's charge, and a point charge's Sommerfeld factor at HSE06's harmonic mean mass. That analysis is by our own code. There is no spin–orbit coupling, dispersion term, vibrational entropy or narrowing of the gap by vibrations.", "lab_check": {"result": "This kind missed most of the marks that were set before it was compared with measurements. Only its levels passed. The figures are HSE06's, mostly for Si, Ge and GaN, and no gate oxide or silicon nitride was checked.", "levels": "Passed in HSE06 and DD-r²SCAN, and missed in the other two. 55 of 57 were found, and missed by 0.13 eV on average (10% of the gap), and by up to 0.67. DD-r²SCAN's missed by 0.13, HISS's by 0.18 and r²SCAN's by 0.28. Differences within a host missed by 0.14 eV, which is 90% of their mean size, though those over 0.2 eV had the right sign in 93% of pairs. The only three in oxides (Ga₂O₃ and ZnO) were all about 0.4 eV too shallow (34 to 71% of their depth). HSE06's gaps of GaN and AlN are 8% too narrow, and the other hybrids' 5 to 16% too wide. Oxides' gaps may be further off.", "relaxation_energies": "Missed. 20 were too large by 0.17 eV on average (53% of the measured mean), as an offset and not a factor, and the other hybrids' were larger still. In GaN about 0.07 eV of that comes from how the measured ones are defined. Changes within a host were good to 28%, and those over 0.1 eV had the right sign in 96% of pairs. Ten phonon energies were 37% too low, largely as they leave out the ions beyond the cell.", "light": "Missed. All 16 energies were too low, by 0.45 eV on average (17%; DD-r²SCAN's missed by 12% and HISS's by 11%) and by up to 1.3 in ZnO, though changes over 0.2 eV within a host all had the right sign. Ten widths in GaN were within 11% on average, but their order was unreliable.", "cross_sections": "Missed badly. 30 of 44 got a value. The 16 that release under three times their relaxation energy were off by a median factor of 10, and by up to 10⁵. The other 14 were off by a median factor of about 6,000, and by up to 10¹⁰ or more, nearly all too low, as were all 7 at attractive centres.", "barriers": "Missed. The cross-sections' own had a value for only 11, which missed by 0.02 eV on average, or as much as their size. Of the 16 classical barriers on the curves, 8 were under 0.1 eV, and the rest were 0.12 to 2.3 eV. So a high barrier or a small cross-section here doesn't show that the real capture is slow."}, "known_error": "A random sample, of 69 levels of 25 defects, was repeated in HSE06 in a cell about twice as large, at one k-point. In gaps over 2 eV the levels moved by 0.3% of the gap on average, the relaxation energies by 1.5% of their mean and the barriers by 5% of theirs. In narrower gaps those were 1.3%, 7% and 27%, the last mostly in a few cases. Cross-sections typically moved under twofold, but at worst by over 10⁵ (in Ge). By the later, fuller set of those repeats, about one in nine distances between the minima, and one in seven Huang–Rhys factors, moved by 10% or more. Searching 26 crossings in all coordinates changed their barriers by about 20% of their mean, and lowered 5 by over 0.1 eV. In a small cell, VASP's HSE06 repeated 172 sums of the two relaxation energies to 0.3% of their mean in the wider gaps, and to 0.5% in the narrower. In one more it ended in another electronic state, and was 55% higher. A barrier that rests on an extended curve is rough. Searching 47 defects again, with three times the random moves, found a state that was over 0.1 eV lower at 5 of their 154 stable charges (3%), all in oxides.", "definitions": "Q is the mass-weighted distance along the straight line from the higher charge's minimum (x = 0) to the lower's (x = 1). A charge's relaxation energy is its energy at the other's structure above its own minimum. Its phonon energy is from the cell's curvature along Q about that minimum, and its Huang–Rhys factor counts the phonons in its relaxation. A barrier on the curves is the least classical energy at which the two states meet, with the carrier at its band's edge. Tunnelling or a crossing off the line can make a real activation energy far lower, and a repulsive centre's field adds to it. Marcus's is (released − λ)²/4λ, for the mean relaxation energy λ, where the two are within twofold. A capture is inverted if it releases more than the final charge's relaxation energy. Light's energies are vertical ones, between the level and that band's edge. They're given where they lie in the gap and both charges keep the carrier on the defect, and don't show that it glows. A width is at half height, for a Gaussian. It takes one vibration along the line for all those in the cell, and so is narrower than they would give wherever soft and stiff ones both take part. A cross-section is for direct capture by many phonons alone, into one final structure, and is the coefficient over √(3kT/m), with the density-of-states mass. It leaves out capture through excited or hydrogen-like states, other vibrations, Auger capture and light, so a real one can be far larger. The carrier is taken to be in its band, though many oxides trap holes by themselves. A host's atom between the sites, with an empty site beside it, has sometimes just swung aside by about 1 Å, with its bonds whole. A small v is a vacancy.", "notes_with_values_in_HSE06_unless_they_name_another_method": ["In this host HSE06 traps a hole with no defect, about 0.11 eV from its band's edge. So a defect binds one only by as much as its level is deeper than that.", "Some of these results are doubtful; see the notes after them."], "band_gap_eV": {"HSE06": 5.72, "DD-r²SCAN": 6.58, "HISS": 6.58, "r²SCAN": 4.59}, "level_above_valence_band_eV": {"HSE06": 1.48, "DD-r²SCAN": 1.92, "HISS": 1.96, "r²SCAN": 0.82}, "distance_between_the_minima_u½Å": {"HSE06": 2.47, "DD-r²SCAN": 2.51, "HISS": 2.54, "r²SCAN": 2.38}, "longest_move_of_an_atom_Å": {"HSE06": 0.1, "DD-r²SCAN": 0.1, "HISS": 0.1, "r²SCAN": 0.1}, "part_of_each_relaxation_energy_from_ions_beyond_the_cell_eV": 0.28, "states": [{"charge": 4, "net_spin_μB": 1, "structure_in_HSE06": "One Hf lies between the sites, with 6 O at 1.99 to 2.26 Å and 1 As at 2.68 Å. One As lies between the sites, with 2 O at 1.73 to 1.79 Å and 2 Hf at 2.68 to 2.82 Å. A 4-fold site of O is empty, 3.42 Å from the Hf and 1.49 Å from the As. A 7-fold site of Hf is empty, 1.58 Å from the Hf and 1.16 Å from the As. The two empty sites are 2.24 Å apart. Those two atoms are 2.68 Å apart.", "relaxation_energy_eV": {"HSE06": 0.89, "DD-r²SCAN": 0.92, "HISS": 0.97, "r²SCAN": 0.81}, "phonon_energy_meV": {"HSE06": 29, "DD-r²SCAN": 29, "HISS": 30, "r²SCAN": 28}, "Huang_Rhys_factor": {"HSE06": 24.0, "DD-r²SCAN": 25.0, "HISS": 26.0, "r²SCAN": 22.0}}, {"charge": 3, "net_spin_μB": 0, "structure_in_HSE06": "One Hf lies between the sites, with 6 O at 1.99 to 2.29 Å and 1 As at 2.59 Å. One As lies between the sites, with 2 O at 1.79 to 1.83 Å and 2 Hf at 2.59 to 2.71 Å. A 4-fold site of O is empty, 3.34 Å from the Hf and 1.42 Å from the As. A 7-fold site of Hf is empty, 1.49 Å from the Hf and 1.16 Å from the As. The two empty sites are 2.24 Å apart. Those two atoms are 2.59 Å apart.", "relaxation_energy_eV": {"HSE06": 0.93, "DD-r²SCAN": 0.96, "HISS": 1.0, "r²SCAN": 0.87}, "phonon_energy_meV": {"HSE06": 30, "DD-r²SCAN": 30, "HISS": 30, "r²SCAN": 29}, "Huang_Rhys_factor": {"HSE06": 25.0, "DD-r²SCAN": 26.0, "HISS": 27.0, "r²SCAN": 23.0}}], "electron_capture": {"reaction": "As_O(+4) + e⁻ → As_O(+3)", "centre": "attractive", "energy_released_eV": {"HSE06": 4.24, "DD-r²SCAN": 4.66, "HISS": 4.61, "r²SCAN": 3.77}, "barrier_on_the_curves_eV": {"HSE06": "over 2.5", "DD-r²SCAN": "over 2.5", "HISS": "over 2.5"}, "Marcus's_barrier_eV": {"HSE06": "over 2.5", "DD-r²SCAN": "over 2.5", "HISS": "over 2.5", "r²SCAN": "over 2.5"}, "emitted_light_eV": {"HSE06": 3.31, "DD-r²SCAN": 3.69, "HISS": 3.61, "r²SCAN": 2.9}, "its_width_at_0_K_eV": {"HSE06": 0.49, "DD-r²SCAN": 0.5, "HISS": 0.5, "r²SCAN": 0.48}, "absorbed_light_that_frees_the_carrier_eV": {"HSE06": 5.13, "DD-r²SCAN": 5.58, "HISS": 5.58, "r²SCAN": 4.58}, "doubts_on_the_cross_section": "In HSE06 the capture releases over three times its relaxation energy, where one vibration gives far too little, and other routes usually take over. An attractive centre often captures much faster through its hydrogen-like states.", "direct_multiphonon_cross_section_at_300_K_cm²": {"HSE06": "under 1e-24", "DD-r²SCAN": "under 1e-24", "HISS": "under 1e-24", "r²SCAN": "under 1e-24"}, "in_HSE06": {"coupling_eV_per_u½Å": 0.014, "coupling_taken_at": "As_O(+3)", "Sommerfeld_factor_at_300_K": 42.0}}, "hole_capture": {"reaction": "As_O(+3) + h⁺ → As_O(+4)", "centre": "repulsive", "energy_released_eV": {"HSE06": 1.48, "DD-r²SCAN": 1.92, "HISS": 1.96, "r²SCAN": 0.82}, "barrier_on_the_curves_eV": {"r²SCAN": 0.0}, "Marcus's_barrier_eV": {"HSE06": 0.09, "DD-r²SCAN": 0.26, "HISS": 0.24, "r²SCAN": 0.0}, "emitted_light_eV": {"HSE06": 0.59, "DD-r²SCAN": 1.0, "HISS": 1.0}, "its_width_at_0_K_eV": {"HSE06": 0.47, "DD-r²SCAN": 0.48, "HISS": 0.49}, "absorbed_light_that_frees_the_carrier_eV": {"HSE06": 2.41, "DD-r²SCAN": 2.89, "HISS": 2.97, "r²SCAN": 1.68}, "doubts_on_the_cross_section": "With the coupling at As_O(+3) instead, HSE06 gives 1e-24 cm². A point charge overstates the repulsion of so heavy or weakly screened a carrier.", "direct_multiphonon_cross_section_at_300_K_cm²": {"HSE06": 1.5e-23, "DD-r²SCAN": "under 1e-24", "HISS": "under 1e-24", "r²SCAN": 1.8e-22}, "in_HSE06": {"coupling_eV_per_u½Å": 0.011, "coupling_taken_at": "As_O(+4)", "Sommerfeld_factor_at_300_K": 6.2e-08, "coefficient_at_300_K_cm³_per_s": 9.8e-17, "cross_section_cm²": {"150 K": "under 1e-24", "450 K": 2.6e-22}, "its_activation_energy_near_300_K_eV": 0.19}}, "agreement_between_methods": {"the_level_lies": {"in the gap's lower half": "HSE06, DD-r²SCAN, HISS and r²SCAN"}, "the_lower_barrier_on_the_curves_is": {"the hole's": "HSE06, DD-r²SCAN, HISS and r²SCAN"}, "the_electron's_capture_is": {"inverted": "HSE06, DD-r²SCAN, HISS and r²SCAN"}, "the_hole's_capture_is": {"inverted": "HSE06, DD-r²SCAN, HISS and r²SCAN"}, "range_of_λ_among_the_hybrids_as_percent_of_its_mean": 8}, "atoms_in_HSE06": {"orbital_that_takes_the_carrier": "By Löwdin's projections at x = 0.5 and one k-point, which can make like atoms differ, it has 46% on As1 (mostly p), 8% on Hf1 (mostly d), 7% on Hf4 (mostly d) and 7% on O1 (mostly p), and 2% on the half of the atoms that is furthest from the defect.", "bonds_and_near_distances_that_change_most_Å_from_+4_to_+3": ["Hf4–As1 2.819 → 2.709", "Hf1–As1 2.680 → 2.588", "Hf6–O10 2.266 → 2.192", "Hf1–O7 2.120 → 2.193", "O1–As1 1.729 → 1.790", "O11–Hf5 2.218 → 2.168"], "columns": "atom | place at x = 0, in Å from the defect's middle | move to x = 1, in Å | moments at x = 0 and 1, in μB | Bader charges likewise", "nearest_atoms": ["Hf1 | 1.00 -0.25 -1.55 | -0.03 -0.01 0.09 | 0.10 0.00 | 2.60 2.59", "As1 | -0.24 -0.28 0.82 | -0.08 0.04 -0.04 | 0.43 0.00 | 1.20 0.71", "O1 | 0.86 -1.12 1.86 | -0.04 0.04 0.01 | 0.07 0.00 | -1.29 -1.31", "O2 | -1.42 -1.62 0.90 | -0.06 -0.02 -0.01 | 0.06 0.00 | -1.33 -1.33", "O3 | 1.36 -2.11 -0.94 | 0.00 -0.03 -0.01 | 0.02 0.00 | -1.32 -1.33", "O4 | 1.96 0.53 0.04 | 0.06 0.01 0.00 | 0.04 0.00 | -1.34 -1.35", "O5 | -0.53 1.07 -1.71 | -0.02 0.01 -0.06 | 0.02 0.00 | -1.39 -1.40", "O6 | 2.17 1.26 -2.45 | -0.01 -0.01 0.01 | 0.01 0.00 | -1.39 -1.39", "O7 | 1.69 -1.09 -3.37 | -0.02 0.01 0.00 | 0.01 0.00 | -1.38 -1.39", "O8 | -0.83 -1.50 -1.98 | -0.03 -0.03 -0.01 | 0.01 0.00 | -1.39 -1.40", "O9 | -1.31 3.23 0.77 | -0.02 0.02 -0.01 | 0.01 0.00 | -1.43 -1.43", "O10 | -3.01 0.57 0.20 | -0.05 0.00 -0.04 | 0.01 0.00 | -1.37 -1.37", "Hf2 | -0.23 2.58 2.52 | -0.03 -0.04 -0.02 | 0.03 0.00 | 2.74 2.73", "Hf3 | -2.16 2.13 -0.79 | -0.01 -0.01 -0.01 | 0.01 0.00 | 2.77 2.77", "Hf4 | -2.73 -0.13 2.14 | 0.07 0.02 -0.01 | 0.06 0.00 | 2.70 2.67", "O11 | -1.37 0.98 3.52 | -0.02 0.01 0.07 | 0.04 0.00 | -1.43 -1.42", "Hf5 | -2.94 2.12 4.59 | 0.00 0.00 0.01 | 0.00 0.00 | 2.79 2.78", "Hf6 | -4.95 -0.50 -0.25 | 0.02 0.00 0.01 | 0.00 0.00 | 2.79 2.79"]}, "curves_in_HSE06": {"columns": "x | Q in u½Å | the cell's energy in eV above its own minimum, of As_O(+4) | of As_O(+3). Brackets mark a point that the curve leaves out, as one charge's electrons are changing their state there or before it, and a dash one that wasn't obtained.", "points": ["-2.02 | -5.01 | 2.601 | 5.743", "-1.49 | -3.69 | 1.402 | 3.947", "-0.98 | -2.43 | 0.603 | 2.515", "-0.48 | -1.18 | 0.142 | 1.407", "0.00 | 0.00 | 0.000 | 0.646", "0.25 | 0.62 | 0.038 | 0.364", "0.50 | 1.24 | 0.152 | 0.162", "0.75 | 1.86 | 0.341 | 0.040", "1.00 | 2.47 | 0.603 | 0.000", "1.47 | 3.62 | 1.278 | 0.140", "1.96 | 4.86 | 2.251 | 0.600", "2.47 | 6.12 | (3.325) | 1.399", "3.01 | 7.45 | – | 2.598"]}, "host_crystal": {"primitive_cell_Å": ["5.1136 0.0000 -0.0068", "0.0000 5.1816 0.0000", "-0.8647 0.0000 5.2237"], "supercell_matrix": [[-1, 2, -1], [1, 2, 1], [2, -1, -1]], "nearest_image_Å": 12.4, "means_over_directions_in_r²SCAN": {"optical_permittivity": 4.55, "static_permittivity": 17.6, "mean_longitudinal_optical_phonon_meV": 83}, "masses_of_one_band_and_valley_in_HSE06": {"electron": {"density_of_states": 1.6, "harmonic_mean": 1.3}, "hole": {"density_of_states": 3.1, "harmonic_mean": 2.7}}}, "notes_on_the_results": {"notes_with_values_in_HSE06_unless_they_name_another_method": ["In As_O(+4), As has left its site.", "As_O(+4) is never the lowest charge (a negative U), by at least 0.15 eV: +5 and +3 are equal at 1.63 eV from the valence band's edge, though their lowest states and its own aren't all on one kind of site.", "In As_O(+3), As has left its site.", "In HSE06, DD-r²SCAN and HISS the charge correction of As_O(+4) is large or fits poorly, so the level is less sure."]}, "run_times": ["HSE06 relaxation and search for lower electronic states in our DFT code, 3 runs (144 atoms): 32 to 33 s each on one H200.", "HSE06 in our DFT code: both charges' relaxations, the points of both curves, and the searches for lower electronic states (144 atoms): 215 s on one H200.", "HSE06 relaxation of the perfect supercell, and band edges in the primitive cell, in our DFT code (144 atoms): 19 s on one H200.", "HSE06 electron–phonon couplings with the band edges in our DFT code (144 atoms): 149 s on one H200.", "DD-r²SCAN in our DFT code: both charges' relaxations, the points of both curves, and the searches for lower electronic states (144 atoms): 267 s on one H200.", "DD-r²SCAN relaxation of the perfect supercell, and band edges in the primitive cell, in our DFT code (144 atoms): 17 s on one H200.", "HISS in our DFT code: both charges' relaxations, the points of both curves, and the searches for lower electronic states (144 atoms): 264 s on one H200.", "HISS relaxation of the perfect supercell, and band edges in the primitive cell, in our DFT code (144 atoms): 49 s on one H200.", "r²SCAN in our DFT code: both charges' relaxations, the points of both curves, and the searches for lower electronic states (144 atoms): 643 s on 32 vCPUs (AMD EPYC).", "r²SCAN relaxation of the perfect supercell, and band edges in the primitive cell, in our DFT code (144 atoms): 20 s on 32 vCPUs (AMD EPYC)."]}